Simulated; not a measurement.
{"material": "amorphous Si oxynitride with 75% N", "nominal_atomic_percent": {"N": 44.44, "O": 14.81, "Si": 40.74}, "how_its_cells_were_made": "The learned potential PET-MAD-S 1.6 cooled 6 melts of about 102 atoms (starting temperature 3800 to 4300 K) at 84 to 94 K/ps, with its pressure corrected to DFT's, to 45% of their starting temperature, and then to 300 K in a few ps. VASP, in r²SCAN+rVV10 without spin, then relaxed each glass's atoms and volume at 0 K. Springs kept the hot anions from pairing. So fast a quench leaves more disorder than a real glass has, and the composition may really crystallise or unmix.", "cell": "Number 6 of 6. One cell's values scatter about the glass's.", "atoms_in_the_cell": {"N": 46, "O": 15, "Si": 42}, "structure": {"method": "A learned potential's quench, last relaxed in r²SCAN+rVV10 by our DFT code.", "cubic_cell_side_angstrom": 10.423, "positions_angstrom": {"N": [[5.13, 4.66, 5.42], [1.32, 1.57, 5.66], [1.05, 6.32, 2.18], [7.25, 9.8, 6.27], [5.53, 2.85, 8.0], [9.53, 6.13, 9.36], [4.29, 10.32, 8.62], [6.49, 8.83, 3.4], [4.98, 9.5, 0.98], [0.28, 3.19, 2.5], [2.4, 9.16, 6.1], [4.47, 7.66, 9.3], [8.44, 1.98, 6.78], [3.24, 2.48, 8.89], [9.87, 9.92, 6.14], [1.86, 6.89, 10.08], [6.52, 7.35, 7.48], [8.56, 1.11, 4.09], [7.27, 7.24, 5.07], [8.66, 3.3, 9.61], [7.49, 4.68, 6.68], [7.23, 3.33, 4.43], [9.91, 8.33, 0.57], [7.79, 10.03, 1.22], [3.73, 9.75, 3.36], [6.87, 5.87, 2.92], [5.13, 5.17, 8.09], [9.01, 5.05, 1.31], [0.81, 4.19, 10.41], [6.67, 9.63, 9.17], [3.56, 2.26, 3.97], [10.37, 0.3, 2.13], [9.35, 6.49, 6.57], [5.81, 1.03, 2.84], [7.31, 7.08, 0.45], [2.01, 9.08, 1.23], [2.54, 3.71, 6.19], [3.02, 5.09, 3.87], [8.14, 2.36, 1.95], [3.88, 1.05, 6.48], [3.71, 7.08, 1.7], [0.4, 2.54, 8.08], [3.43, 5.02, 9.9], [10.04, 3.95, 5.74], [1.66, 0.22, 8.08], [3.48, 6.6, 6.65]], "O": [[8.94, 8.18, 2.98], [5.19, 3.92, 2.79], [8.91, 0.73, 9.22], [9.6, 5.6, 3.88], [2.85, 3.57, 1.64], [2.75, 7.61, 4.06], [1.27, 1.59, 0.21], [1.09, 5.29, 8.03], [0.96, 7.77, 7.7], [6.6, 4.29, 0.6], [6.67, 1.65, 10.31], [2.89, 1.03, 1.83], [8.72, 8.33, 8.55], [4.88, 8.71, 5.57], [1.23, 6.34, 5.51]], "Si": [[3.55, 6.69, 10.41], [7.21, 1.97, 3.36], [0.88, 3.08, 6.47], [9.24, 9.31, 1.82], [8.68, 7.49, 10.03], [3.61, 3.72, 3.07], [1.0, 7.63, 0.89], [4.48, 1.55, 8.02], [10.33, 6.53, 7.95], [7.51, 7.41, 3.4], [8.34, 3.43, 5.82], [3.64, 8.83, 1.84], [6.3, 9.91, 2.1], [5.1, 9.24, 9.69], [7.58, 0.3, 10.07], [1.77, 5.28, 9.53], [4.29, 3.92, 8.89], [1.37, 3.13, 1.17], [1.51, 0.26, 1.41], [7.33, 5.64, 1.26], [5.89, 4.19, 6.94], [4.08, 0.96, 3.02], [4.89, 6.81, 7.83], [0.88, 0.11, 6.48], [9.58, 4.63, 10.17], [9.15, 2.15, 8.39], [10.19, 5.62, 5.38], [3.44, 5.11, 5.6], [6.46, 8.76, 5.14], [6.14, 4.61, 3.95], [2.6, 6.44, 2.93], [3.14, 10.15, 7.38], [1.67, 1.73, 8.91], [7.51, 2.94, 0.45], [1.99, 7.43, 6.51], [8.59, 0.47, 5.79], [10.23, 5.07, 2.47], [7.64, 6.4, 6.49], [9.57, 1.77, 2.73], [2.94, 2.13, 5.54], [7.34, 8.87, 7.8], [3.51, 8.86, 4.74]]}}, "density": {"method": "The volume that VASP's r²SCAN+rVV10 gave after the learned potential's quench.", "known_error": "It was 4% from the measured density (root mean square) in 45 oxide glasses and dense films.", "g_per_cm3": 3.03}, "thermal_conductivity": {"method": "Calculated by the harmonic theory of Allen and Feldman, in r²SCAN+rVV10 without spin, by our plane-wave PAW DFT code. That relaxed the cell's atoms again at its volume, to 0.003 eV/Å, and found its force constants by perturbation theory, at 500 eV and Γ. They were interpolated to 4×4×4 wavevectors, with the long-ranged forces of the Born charges. A mode's diffusivity sums its couplings to the others by the heat flux, and we gave that sum's delta function a Gaussian's standard deviation of 1.8 meV, which is four spacings of the lower half of the modes. The modes have Bose–Einstein statistics, and the structure is frozen at every temperature. Anharmonicity, the long free paths of sound waves, any electrons' heat and a film's interfaces are left out.", "known_error": "It usually reads low, and it failed its check on films. For about 55 bulk oxide glasses at room temperature, it gave a median 0.8 of the measured value, and 0.65 to 1.1 for eight in ten. About a quarter of those were measured as diffusivities, which we multiplied by our own heat capacities. For 19 oxide and nitride films the median was 0.8 too, but that range was 0.5 to 1.6, and it predicted the changes between one laboratory's films no better than assuming none. In–Zn and In–Ga–Zn oxides read 0.45 to 0.75, and no oxide of Hf or Zr could be checked. Other temperatures are nearly unchecked, and the cold values can be much lower still, as Si₃N₄'s was at 100 K.", "cautions": ["Some of these results are doubtful; see the notes after them."], "at_300_k_w_per_m_k": 1.38, "along_x_y_and_z_at_300_k_w_per_m_k": [1.31, 1.47, 1.35], "by_temperature_w_per_m_k": {"100 K": 0.495, "150 K": 0.807, "200 K": 1.05, "250 K": 1.24, "300 K": 1.38, "400 K": 1.57, "500 K": 1.68, "600 K": 1.76}, "notes_on_the_results": {"cautions": ["In this cell, halving or doubling the Gaussian changes the value at 100 K by 19%."]}}, "dielectric_response": {"method": "Perturbation theory in r²SCAN+rVV10 by our DFT code, on a shifted 2×2×2 mesh, with the ions' part from the harmonic modes at Γ. One soft mode can dominate that part in a cell.", "known_error": "These weren't themselves checked against measurements. In 356 oxide cells both constants were a median 2% above those of a method in VASP, whose static constant erred by about 25% against measured oxides. That one was 1.6 to 1.8 times too high for five of nine films with much La or Zr, and only 0.4 to 0.6 of the four highest measured constants, those of Nb₂O₅, SrTa₂O₆, LaLuO₃ and a bismuth borate.", "electronic_dielectric_constant": 3.76, "static_dielectric_constant": 7.63, "mean_born_charges_e": {"N": -2.35, "O": -2.01, "Si": 3.29}}, "run_times": ["r²SCAN+rVV10 relaxation, perturbation theory with a field and Allen–Feldman sums in our DFT code (103 atoms): 408 s on 16 vCPUs (AMD EPYC)."]}